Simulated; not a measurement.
{"formula": "BaZn2Sb2", "space_group": "Pnma", "property": "Mössbauer parameters", "of": {"nucleus": "121Sb"}, "method": {"name": "r²SCAN+rVV10", "program": "dft", "known_error": "In our tests its isomer shifts missed 16 measured ones by 0.5 mm/s on average, and its quadrupole couplings missed 83 measured ones of various elements, three of them Sb's, by 10% in the median."}, "notes": ["The parameters are for atoms at rest. Velocities are for the γ ray of 37.13 keV. The coupling is eQVzz, for the ground level's tabulated quadrupole moment Q of −543 mb (Stone, IAEA, INDC(NDS)-0833, 2021). A site's number counts its element's sites in the structure's order.", "The isomer shift is against InSb, from the density at the nucleus by a straight line that is fitted to the measured shifts of 16 sites. In our tests that line put InSb itself at +0.47 mm/s, and not at zero. How well it ranks similar crystals hasn't been tested.", "Spin–orbit coupling is left out, which can move the gradients at and beside Sb. In our tests it moved some heavy elements' by next to nothing, and Bi's in Bi₂Se₃ by over half."], "caution": "The crystal's structure or ground state is in some doubt; see the notes after the results.", "values": {"sites": {"Sb1": {"isomer_shift_mm_per_s": 1.02, "quadrupole_coupling_mm_per_s": -3.12, "Vzz_1e21_V_per_m2": 7.12, "asymmetry": 0.75, "Vzz_axis": "along a (towards a neighbouring Zn)"}, "Sb2": {"isomer_shift_mm_per_s": 1.21, "quadrupole_coupling_mm_per_s": 5.01, "Vzz_1e21_V_per_m2": -11.4, "asymmetry": 0.63, "Vzz_axis": "at 80° to its shortest bond (to Zn)"}}, "mean_isomer_shift_mm_per_s": 1.11}, "structure": {"cell": {"a": 10.523, "b": 4.495, "c": 11.578}, "sites": [["Ba", "4c", 0.2452, 0.25, 0.1775], ["Zn", "4c", 0.0516, 0.25, 0.8801], ["Zn", "4c", 0.0975, 0.25, 0.4513], ["Sb", "4c", 0.3501, 0.25, 0.4628], ["Sb", "4c", 0.476, 0.25, 0.8385]], "relaxed_in": "r²SCAN+rVV10", "starting_structure": "a calculated one from the Materials Project"}, "ground_state": {"method": "r²SCAN+rVV10", "program": "dft", "energy_above_hull_meV_per_atom": 0, "magnetic_order": "none"}, "notes_on_the_results": {"notes": ["By Löwdin's projections, Sb1's valence shell holds 1.67 s and 4.31 p electrons, of which the p orbital along the axis of Vzz holds 1.42 electrons, and the two across it 1.44 each on average; Sb2's valence shell holds 1.69 s and 4.35 p electrons, of which the p orbital along the axis of Vzz holds 1.47 electrons, and the two across it 1.44 each on average. These counts move charge from anions to cations, so they compare only between sites with like neighbours, and to about 0.03 electron. In our tests an imbalance of under 0.2 electron followed the gradient poorly. In a few test crystals an s electron was worth about −19 mm/s of shift, and a p electron +1.", "The remaining notes are on the crystal's structure and ground state.", "Learned potentials relaxed some other structures of this formula and put them higher, and DFT didn't calculate them, so one may still be lower.", "In r²SCAN+rVV10, a gap as narrow as this crystal's is often half the real one, or less."]}, "run_times": {"this_property": ["r²SCAN+rVV10 single point with electric field gradients, 2 runs (20 atoms): 28 s (192 k-points) and 40 s (352 k-points) on 16 vCPUs (AMD EPYC).", "r²SCAN+rVV10 single point (20 atoms, 192 k-points): 53 s on 16 vCPUs (AMD EPYC).", "Together these used 32 vCPU-minutes."]}}